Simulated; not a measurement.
{"film": "amorphous Al–Sn–Zn oxide (Al:Sn:Zn = 1:2:4)", "defect": "an oxygen vacancy", "series": "Oxygen vacancies in amorphous Al–Sn–Zn oxide (Al:Sn:Zn = 1:2:4), from site to site", "method": "Plane-wave PAW DFT in our DFT code, at the one k-point (¼, ¼, ¼) and at the film's own fixed lattice. r²SCAN found the structures, with the middle of a smooth cutoff at 330 eV in the searches and then at 540 eV. HSE06, DD-PBE0 and HISS are single points at those structures, at 510 eV. DD-PBE0 has 1/ε∞ = 0.287 of exact exchange, by the film's calculated ε∞, and HISS is a double range-separated hybrid. An even number of electrons was relaxed without spin, and then tested for a lower magnetic state in r²SCAN, but in the hybrids only at saddles with a narrow gap. \"HSE06, relaxed\" is no single point, but has each structure converged again in HSE06. At each charge DFT relaxed starting structures about the site, and for a full shell that stayed there a learned potential proposed more. The lowest form at the site was taken, which needn't be the lowest in the cell. Where hops were searched, it then settled, step by step, into any lower minimum that it reaches with its electrons kept, either over less than 0.2 eV or, if that minimum is no hop away, by a way no higher than its lowest hop. Values are for the settled form unless they say otherwise. A vacancy lies at that O site of the perfect film which is left over when all O are matched to those by the least movement, so it can move while trapped electrons stay on some of the same metals. An ionised one often settles at another site, and its main level then includes that move. Annealing, which wasn't done, would let an ionised one find lower sites and the glass close up further about it, and so raise its levels. Where no other start held two electrons, some moved metals or an O by 1 to 3 Å to make room for them, and how fast such a form arises is unknown. A formation energy has the Fermi level at the conduction edge, counts O from ½O₂ and H from ½H₂ at rest, and has Kumagai and Oba's correction for a charge's images. A level (q/q′) is the Fermi level at which those charges tie. Levels are counted from the same method's conduction edge in the perfect cell, with its atoms at rest, so a negative one is in the gap and a positive one in the band. That edge is at Γ, from a 2×2×2 mesh. Electrons that spread over more than a quarter of the atoms are the band's, and give no value. Atoms' shares and charges, lengths and harmonic wavenumbers are r²SCAN's. A free energy adds the ideal gas and three modes for each atom that comes or goes, and no other change in the film's vibrations or edges. To see whether the glass itself had relaxed, each full shell's form was undone, with any missing O put back in the best of up to 25 holes. A form one hop away wasn't, and may include such a gain. It's the end of one of the lowest few hops, and others may end lower. A metal counts as bonded to O and to H within 2.35 and 2.2 Å for Al, 2.6 and 2.35 Å for Sn and 2.5 and 2.25 Å for Zn. A bond to O is broken or made if it passes that by 0.15 Å on both sides. Coordinates are in Å from the O, the vacant site, the H or the middle of two H.", "film's_making": "The film is modelled by 6 cubic and periodic cells of 165 atoms, with no surface and no hydrogen of their own. They're fully oxidised (Al at +3, Sn at +4, Zn at +2), so no cation dopes them, and they have no carriers. A learned potential cooled each from a melt, at 30 K/ps from 1,900 to 700 K, at no pressure. Its cations began mixed at random, and cells so small can't show whether they would separate. r²SCAN relaxed the cells to zero pressure, though a cube keeps a shear stress, mostly of 1 to 2 GPa, and aged them: it put a vacancy (neutral, and +2) or a proton at each O, or a hydride beside each metal atom, relaxed, undid that and relaxed again, and kept forms that were over 0.04 eV lower with no O–O or metal–metal bond. A wider search can still find lower ones. A sputtered or ALD film isn't made so, and its structure may differ.", "known_errors": "A random sample of defects was repeated, across some tens of amorphous oxides of In or Sn with various other cations. At the same structures, 34 r²SCAN levels differed in VASP by 0.03 eV, and 70 formation energies by 0.05 (root mean squares; 2 and 4% of the gap). From each method's conduction edge, 136 levels lay on average 0.53 eV higher in r²SCAN than in the RPA with G₀W₀'s edge, and 0.38 higher in HSE06 (20 and 14% of G₀W₀'s gap). DD-PBE0's and HISS's differed from the RPA's by 2 and 4% of it (root mean squares), though their gaps are 19 and 23% wider. None of those was a one-electron level, or that of a hydroxyl's own search. The following tests are of the same methods in amorphous In–Ga–Zn oxides, and not in this film. At 34 sites r²SCAN's search was repeated with twice the effort and another seed. Of their 60 forms, 49 kept their energy within 0.05 eV. Seven came out lower, by up to 0.4 eV (about 30% of r²SCAN's gap), and four higher, by up to 0.75. Forms in five compositions were relaxed again in cells eight times as large, in r²SCAN at the lower cutoff and with no new search. Some bare vacancies then gave their electrons to the band, and fell by 0.4 to 1.5 eV (30% of r²SCAN's gap or more), so the small cell can hold forms that a film wouldn't. They were all three neutral ones whose filled level lay within 0.3 eV of the conduction edge, three of 13 from there to 0.7, and seven of nine at +1 within 0.6, but none of 13 deeper forms. With electrons kept at the defect, 39 levels moved by 0.05 eV (root mean square; 4% of that gap), and 81 formation energies by 0.06, but 20 others, in which more than five atoms move over 0.5 Å, by 0.18 (15%). Where the ionised vacancy barely stays at its site, how far it settles depends on the search. ", "lab_check": "Nothing that this method gives for defects in this film has been checked against measurements. Against six measured amorphous oxides with Sn or Mg, HSE06's gaps were on average 31% too narrow, and HISS's and DD-PBE0's 12 and 15% off (root mean squares). What follows is of the same method in oxides of In, Ga and Zn alone. We found no measured thermodynamic level or formation energy of this defect in an amorphous film, so those and their trends with composition are unchecked. In crystalline ZnO, each method makes the vacancy deep, with no stable +1 charge, as is observed. Its filled level's depth there was 32% (1.0 eV) less than its absorption peak's energy in HSE06, which misses our bar of 0.8 eV, and 9 to 11% less in DD-PBE0 and HISS. With no bar set, 53 neutral vacancies' filled levels in amorphous InGaZnO₄ were compared with the mean optical depths of states in two sorts of transistor, which were put down to vacancies only by comparison with DFT. On average HSE06's were 17 and 31% too shallow, DD-PBE0's 36 and 13% too deep, and HISS's within 15%. HSE06's gap of amorphous InGaZnO₄ is 21% under measured ones, and DD-PBE0's and HISS's are 8 to 9% over.", "cell": {"atoms": "Al10 Sn20 Zn40 O95", "side_Å": 12.63, "film's_density_g/cm³": 5.56}, "site": "cell 1, site 70 (Sn2Zn), an O that was chosen at random, apart from its cell's others", "that_O_in_the_perfect_film": {"its_metals_(and_how_many_O_each_has)": "Sn at 2.01 Å (5 O), Zn at 2.04 Å (4 O), Sn at 2.15 Å (6 O)", "Bader_charge_e": -1.29, "electron's_potential_energy_over_the_mean_at_O_eV": -0.38, "atoms_within_3.5_Å_xyz": "O 0.00 0.00 0.00; Sn -0.09 -1.34 1.49; Zn 1.67 -0.75 -0.92; Sn 0.03 2.15 -0.04; O 1.62 1.78 -1.26; O -0.98 -2.64 0.17; Zn -2.00 -1.61 -1.18; O 1.20 -0.23 2.58; O -1.75 2.35 -0.79; O 1.85 2.13 1.39; O -0.68 2.47 1.86; Zn 2.92 0.45 1.52; O 3.19 -1.00 0.30; O 1.31 -2.77 -1.49; O -2.54 -0.07 -2.27; O 1.94 -0.36 -2.79; O 1.24 -2.88 1.54"}, "cell's_gap_eV": {"r²SCAN": 1.53, "HSE06": 2.68, "DD-PBE0": 3.75, "HISS": 3.61, "HSE06, relaxed": 2.73}, "calculated_static_permittivity_in_the_correction": 12.4, "charges": [{"charge": "+2", "starting_structures": "29, of which 14 went to another place or bonding", "has_settled_at_another_O_site": {"its_metals_(and_how_many_O_each_has)": "Sn at 1.98 Å (6 O), Zn at 2.01 Å (5 O), Zn at 2.02 Å (5 O), Zn at 2.49 Å (5 O)", "Bader_charge_e": -1.3, "electron's_potential_energy_over_the_mean_at_O_eV": 0.49}, "from_the_chosen_site_Å": 4.54, "film's_change": {"furthest_move": "O by 2.69 Å", "move_over_0.5_Å": "3 O and 1 Zn", "bonds_broken": "2 Sn–O and 3 Zn–O", "bonds_made": "2 Sn–O and 2 Zn–O"}, "atoms_within_3.5_Å_xyz": "Zn 1.02 0.00 1.77; O 0.16 -1.67 1.58; Zn -1.10 -2.08 0.17; O 1.39 -1.46 -1.27; Sn 1.99 0.39 -1.28; O 0.06 1.69 1.86; O -2.34 -0.64 0.68; O 0.25 1.16 -2.25; Zn -1.90 1.09 1.51; O 2.83 0.04 0.64; O 2.14 2.18 -0.35; Al -1.04 2.35 -1.94; O -2.60 1.58 -1.64; Zn -3.38 -0.16 -0.88", "formation_energy_eV": {"r²SCAN": 2.95, "HSE06": 3.14, "DD-PBE0": 4.08, "HISS": 4.05, "HSE06, relaxed": 3.2}, "of_which_the_images'_correction_in_r²SCAN_eV": 0.42, "formation_energy_at_the_chosen_site,_before_it_settles_eV": {"r²SCAN": 4.42, "HSE06": 4.5, "DD-PBE0": 5.37, "HISS": 5.13, "HSE06, relaxed": 4.6}}, {"charge": "+1", "starting_structures": "7", "trapped_electrons": {"of_the_highest_filled_level": "Sn with 4 O has 34% (and gains 0.60 e)"}, "film's_change": {"furthest_move": "O by 0.71 Å", "move_over_0.5_Å": "2 O and 3 Zn", "bonds_broken": "1 Sn–O and 2 Zn–O", "bonds_made": "1 Zn–O"}, "trapped_electrons'_Kohn–Sham_level_eV": {"r²SCAN": -1.09, "HSE06": -1.76, "DD-PBE0": -2.74, "HISS": -2.41, "HSE06, relaxed": -1.73}, "formation_energy_eV": {"r²SCAN": 3.79, "HSE06": 3.82, "DD-PBE0": 4.29, "HISS": 4.34, "HSE06, relaxed": 3.88}, "of_which_the_images'_correction_in_r²SCAN_eV": 0.08}, {"charge": "0", "starting_structures": "36", "trapped_electrons": {"of_the_highest_filled_level": "Sn with 4 O has 30% (and gains 1.02 e)"}, "film's_change": {"furthest_move": "Zn by 0.59 Å", "move_over_0.5_Å": "2 Zn", "bonds_broken": "2 Zn–O", "bonds_made": "1 Zn–O"}, "atoms_within_3.5_Å_xyz": "Sn -0.15 -1.14 1.26; Sn 0.08 2.40 -0.03; O 1.54 1.61 -1.17; Zn 2.13 -1.07 -1.05; O -1.71 2.12 -0.69; O 1.26 -0.17 2.59; O -1.06 -2.74 0.07; Zn -2.08 -1.71 -1.24; O 1.89 2.20 1.38; O -0.61 2.58 1.87; Zn 2.90 0.43 1.59; O 1.20 -2.80 1.45; O -2.58 -0.12 -2.31; O 1.93 -0.43 -2.84; O 1.25 -2.81 -1.61", "trapped_electrons'_Kohn–Sham_level_eV": {"r²SCAN": -0.85, "HSE06": -1.49, "DD-PBE0": -2.44, "HISS": -2.06, "HSE06, relaxed": -1.52}, "formation_energy_eV": {"r²SCAN": 3.31, "HSE06": 3.07, "DD-PBE0": 3.11, "HISS": 3.29, "HSE06, relaxed": 3.08}}], "level_(+2/0)_from_the_conduction_edge_eV": {"r²SCAN": 0.18, "HSE06": -0.03, "DD-PBE0": -0.48, "HISS": -0.38, "HSE06, relaxed": -0.06}, "stable_charge_at_the_conduction_edge,_before_any_hop": {"r²SCAN": "+2", "HSE06": "0", "DD-PBE0": "0", "HISS": "0", "HSE06, relaxed": "0"}, "those_methods_agree_on_it": false, "levels_with_every_charge_at_the_chosen_site_eV": {"(+2/0)": {"r²SCAN": -0.56, "HSE06": -0.71, "DD-PBE0": -1.13, "HISS": -0.92, "HSE06, relaxed": -0.76}, "(+2/+1)": {"r²SCAN": -0.63, "HSE06": -0.68, "DD-PBE0": -1.08, "HISS": -0.79, "HSE06, relaxed": -0.72}, "(+1/0)": {"r²SCAN": -0.48, "HSE06": -0.74, "DD-PBE0": -1.18, "HISS": -1.04, "HSE06, relaxed": -0.8}}, "correlation_energy_U_there,_the_second_electron's_level_less_the_first's_eV": {"r²SCAN": 0.15, "HSE06": -0.06, "DD-PBE0": -0.1, "HISS": -0.26, "HSE06, relaxed": -0.08}, "note_on_the_runs": "A run of rough relaxations has up to four, with the time of all and the steps of the longest.", "run_times": ["rough r²SCAN relaxations of a search, in our DFT code, 34 runs (164 to 165 atoms): 58 to 1,445 s each on 4 vCPUs (AMD EPYC, Intel Xeon).", "relaxations with a learned potential, and not DFT, 2 runs (164 atoms): 3 to 8 s each on one shared H100.", "r²SCAN relaxation and single point, in our DFT code, 5 runs (164 to 165 atoms): 167 to 688 s each on 8 vCPUs (AMD EPYC, Intel Xeon).", "single points in HSE06, DD-PBE0, HISS, with the search for lower states, in our DFT code, 4 runs (164 to 165 atoms): 633 to 1,815 s each on 16 vCPUs (AMD EPYC, Intel Xeon).", "HSE06 relaxation and single point, in our DFT code, 5 runs (164 to 165 atoms): 340 to 2,793 s each on 16 vCPUs (AMD EPYC, Intel Xeon).", "single points in HSE06, DD-PBE0, HISS, with the search for lower states, in our DFT code (164 atoms): 152 s on one H100.", "the molecule O₂ in each method, in our DFT code (2 atoms): 88 s on one H200.", "r²SCAN force constants by finite differences, in our DFT code (165 atoms): 154 s on 8 vCPUs (AMD EPYC).", "single points in r²SCAN, HSE06, DD-PBE0, HISS, with the search for lower states, in our DFT code (165 atoms): 2,379 s on 32 vCPUs (AMD EPYC).", "single points in HSE06, with the search for lower states, in our DFT code (165 atoms): 39 s on one H100."]}